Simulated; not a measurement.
{"material": "amorphous Zr₄₁Be₂₃Ti₁₄Cu₁₂Ni₁₀", "nominal_atomic_percent": {"Be": 23.0, "Cu": 12.0, "Ni": 10.0, "Ti": 14.0, "Zr": 41.0}, "how_its_cells_were_made": "The learned potential PET-MAD-S 1.6 cooled 6 melts of about 100 atoms (starting temperature 3200 to 3700 K) at 87 to 100 K/ps, with its pressure corrected to DFT's, to 45% of their starting temperature, and then to 300 K in a few ps. VASP, in r²SCAN at one k-point, without spin, then relaxed each glass's atoms and volume at 0 K. So fast a quench leaves more disorder than a real glass has, and the composition may really crystallise or unmix.", "cell": "Number 3 of 6. One cell's values scatter about the glass's.", "atoms_in_the_cell": {"Be": 23, "Cu": 12, "Ni": 10, "Ti": 14, "Zr": 41}, "structure": {"method": "A learned potential's quench, relaxed in r²SCAN by VASP.", "cubic_cell_side_angstrom": 11.782, "positions_angstrom": {"Be": [[8.67, 0.26, 0.4], [8.11, 3.52, 6.19], [8.52, 8.19, 1.93], [3.84, 2.79, 6.22], [2.59, 1.13, 0.92], [0.48, 9.62, 3.78], [2.16, 11.78, 8.31], [6.64, 10.93, 6.41], [9.54, 5.72, 9.41], [0.76, 2.89, 0.49], [10.26, 9.5, 4.58], [11.46, 4.73, 6.38], [11.4, 11.41, 4.77], [6.14, 2.6, 6.2], [4.16, 5.96, 8.8], [9.25, 0.13, 4.19], [2.28, 10.85, 4.18], [11.63, 5.45, 8.49], [3.0, 9.77, 8.42], [4.06, 6.3, 1.47], [6.85, 10.67, 8.88], [10.34, 3.12, 0.81], [9.16, 2.0, 10.35]], "Cu": [[9.68, 1.36, 2.18], [8.83, 7.57, 4.19], [7.97, 2.44, 0.78], [1.94, 6.37, 0.37], [7.42, 0.08, 2.42], [3.09, 10.77, 6.41], [8.94, 11.28, 9.83], [0.33, 7.06, 7.08], [9.99, 8.31, 6.32], [0.56, 3.17, 7.72], [4.02, 6.23, 10.96], [9.76, 4.66, 4.75]], "Ni": [[6.39, 7.39, 5.15], [7.91, 8.72, 9.85], [2.12, 8.23, 5.38], [10.83, 3.32, 3.09], [7.56, 0.84, 5.3], [11.23, 2.89, 10.39], [5.07, 9.98, 7.57], [0.38, 8.15, 11.24], [2.68, 2.23, 8.27], [3.07, 1.33, 3.13]], "Ti": [[4.87, 3.36, 4.06], [7.17, 5.29, 4.4], [4.64, 3.49, 8.39], [9.17, 7.25, 11.5], [3.88, 2.09, 10.77], [8.46, 4.44, 11.15], [10.0, 3.54, 8.41], [7.37, 3.57, 8.67], [1.48, 1.38, 10.34], [10.19, 9.83, 11.46], [7.04, 6.23, 9.27], [11.07, 0.69, 11.7], [7.48, 10.02, 4.22], [3.86, 7.74, 7.0]], "Zr": [[4.96, 0.57, 4.66], [2.09, 4.33, 10.02], [3.85, 11.18, 10.65], [10.45, 2.15, 5.54], [1.26, 10.53, 1.19], [7.83, 2.64, 3.6], [5.11, 8.51, 9.58], [11.1, 0.74, 8.49], [4.66, 9.33, 4.97], [3.95, 5.97, 4.23], [11.63, 6.84, 4.61], [0.7, 5.11, 2.3], [1.7, 1.17, 5.99], [7.12, 9.87, 0.19], [3.14, 3.77, 1.39], [10.02, 10.49, 2.26], [11.33, 5.37, 11.26], [9.24, 5.42, 2.13], [5.95, 7.86, 2.73], [0.52, 1.24, 2.8], [5.56, 4.08, 10.92], [7.22, 8.49, 7.18], [2.48, 8.08, 2.89], [2.36, 5.15, 6.91], [4.86, 0.68, 7.91], [1.73, 3.55, 4.41], [5.29, 1.61, 1.53], [11.34, 7.77, 1.75], [9.36, 10.78, 6.78], [6.55, 6.78, 0.22], [1.88, 7.4, 9.25], [9.03, 5.97, 6.87], [5.77, 5.32, 6.73], [3.28, 8.64, 0.18], [6.22, 4.56, 1.96], [0.71, 10.32, 9.89], [8.0, 1.19, 7.69], [0.66, 9.79, 6.67], [4.42, 10.66, 2.12], [10.36, 8.23, 8.94], [6.64, 1.1, 10.52]]}}, "density": {"method": "The volume that VASP's r²SCAN gave after the learned potential's quench.", "known_error": "Against 31 measured amorphous metals it was 3% high on average, and its root-mean-square error in a change was 9%.", "g_per_cm3": 6.06}, "resistivity": {"method": "Calculated by the Kubo–Greenwood formula, in r²SCAN without spin, by our plane-wave PAW DFT code, at 500 eV on a shifted 3×3×3 mesh. The formula's delta function is broadened to a half-width of 0.1 eV at 1/e of its height. The conductivity is averaged over the axes. The structure is VASP's relaxed one, with no thermal motion, so the temperature enters only by the Fermi function. Spin–orbit coupling, localisation beyond the cell, and a real sample's impurities, voids and surfaces are left out.", "known_error": "It narrowly missed our bar on 93 measured amorphous metals with under 40% of Mn, Fe and Co. It was about 10% low on average, and the root-mean-square error of the logarithm was 26% (32% among films), against 53% for one constant. By a split made afterwards, the 71 that are based on transition metals give 21% against 28%, with 83% of clearly different pairs in the right order, where our bar is 85%. All ten that measure over 300 µΩ cm came out at 0.4 to 0.7 of that. Only one of the 93 held nitrogen, and none was a boride or phosphide of an early transition metal.", "at_300_k_microohm_cm": 170.0, "at_other_broadenings_microohm_cm": {"0.05 eV": 175.0, "0.2 eV": 165.0, "0.4 eV": 156.0}, "notes_on_the_results": {"cautions": ["Among the checked alloys that were calculated at 100 to 200 µΩ cm, one constant did as well as this method (22%), so a small difference from another such alloy may not be real."]}}, "density_of_states": {"method": "Our sums over the same levels, in r²SCAN without spin, by our plane-wave PAW DFT code, each broadened by exp(−x²/s²) with s = 0.15 eV, and counting both spins.", "known_error": "It wasn't checked against measurements. A measured Sommerfeld coefficient is larger than the bare one, by the electrons' coupling to vibrations and spins.", "at_the_fermi_level_per_ev_and_atom": 0.81}, "run_times": ["r²SCAN ground state and Kubo–Greenwood sums in our DFT code (100 atoms): 339 s on 16 vCPUs (AMD EPYC)."]}